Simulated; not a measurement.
{"formula": "Y6CuAg5", "space_group": "Immm", "property": "relaxed structure and formation energy", "method": {"name": "r²SCAN", "program": "dft", "known_error": "On alloys and other crystals with few anions or none in our tests, it missed measured formation enthalpies by 0.05 eV per atom and volumes by 1.5% on average. Its competing phases and elements may have used any of our builds. Put on one zero, their energies agreed within 0.13 meV per atom in nine of ten, but about one magnetic run in fifty ended in another state."}, "notes": ["A learned potential took the relaxation's first steps, and DFT finished it. No distortion of lower symmetry was looked for, except any that an order of spins or orbitals brings, so the crystal may be unstable against one.", "The hull is built from a list of measured and predicted phases of these elements, in the same method. Most of those were relaxed by a learned potential and then loosely by DFT, which in a few left the potential's cell as it was.", "In our tests the cohesive energies of 22 transition metals missed by 0.4 eV per atom on average, and a compound carries its elements' errors in proportion.", "The states at the Fermi level are averaged over about 0.1 eV.", "A label such as Y1 counts that element's sites, in the structure's order.", "The formation energy is relative to hcp Y (ferromagnetic in r²SCAN, unlike the real metal; the moments lower that metal by about 40 meV per Y atom), fcc Cu and fcc Ag.", "Our list of phases has no other structure of this formula, so none was compared."], "structure": {"cell": {"a": 5.095, "b": 7.197, "c": 15.271}, "sites": [["Y", "4g", 0, 0.2423, 0], ["Y", "8l", 0, 0.2539, 0.3365], ["Cu", "2b", 0, 0.5, 0.5], ["Ag", "2c", 0.5, 0.5, 0], ["Ag", "4i", 0, 0, 0.1701], ["Ag", "4j", 0.5, 0, 0.3328]], "relaxed_in": "r²SCAN", "before_relaxation": {"source": "a calculated one from the Alexandria database", "space_group": "Immm", "cell": {"a": 5.143, "b": 7.188, "c": 15.459}, "sites": [["Y", "4g", 0, 0.2427, 0], ["Y", "8l", 0, 0.2537, 0.3364], ["Cu", "2b", 0, 0.5, 0.5], ["Ag", "2c", 0.5, 0.5, 0], ["Ag", "4i", 0, 0, 0.1695], ["Ag", "4j", 0.5, 0, 0.3331]]}}, "values": {"formation_energy_eV_per_atom": -0.302, "energy_above_hull_meV_per_atom": 8, "cohesive_energy_eV_per_atom": 3.88, "band_gap_eV": 0.0, "states_at_fermi_level_per_eV_per_atom": 0.56, "unenhanced_sommerfeld_coefficient_mJ_per_K2_per_mol_of_atoms": 1.32, "density_g_per_cm3": 6.74, "volume_Å3_per_atom": 23.33, "magnetic_order": "none", "dimensions_of_bonding": 3, "is_polar": false, "nearest_neighbours_Å": {"Y–Cu": 3.06, "Y–Ag": 3.09}, "neighbours": {"Y1": "2 Cu at 3.09 Å, 6 Ag (2 at 3.13, 2 at 3.15 and 2 at 3.16 Å) and 6 Y (1 at 3.49, 4 at 3.57 and 1 at 3.71 Å)", "Y2": "1 Cu at 3.06 Å, 7 Ag at 3.09 to 3.14 Å and 6 Y at 3.54 to 3.67 Å", "Cu": "8 Y (4 at 3.06 and 4 at 3.09 Å) and 6 Ag (2 at 3.60 and 4 at 3.64 Å)", "Ag1": "8 Y (4 at 3.09 and 4 at 3.15 Å), 2 Cu at 3.60 Å and 4 Ag at 3.61 Å", "Ag2": "8 Y (4 at 3.10 and 4 at 3.13 Å), 4 Ag (2 at 3.56 and 2 at 3.60 Å) and 2 Cu at 3.64 Å", "Ag3": "8 Y (2 at 3.13, 4 at 3.14 and 2 at 3.16 Å) and 6 Ag (2 at 3.56, 2 at 3.60 and 2 at 3.61 Å)"}, "lowest_mixture_of_other_formulas": [{"formula": "YAg", "space_group": "Pm-3m", "share_of_atoms": 0.833, "formation_energy_eV_per_atom": -0.323, "structure_is_from": "the Materials Project"}, {"formula": "YCu", "space_group": "Pnma", "share_of_atoms": 0.167, "formation_energy_eV_per_atom": -0.242, "structure_is_from": "the Materials Project"}], "energy_above_that_mixture_meV_per_atom": 8}, "notes_on_the_results": {"notes": ["The relaxed crystal is itself among the listed phases, one from Alexandria.", "No lower state came from starting with parallel or opposed spins."]}, "run_times": {"relaxation_and_ground_state": ["The learned potential PET-MAD, first guess at the structure, which DFT may not use (12 atoms): 13 s on 4 vCPUs (AMD EPYC).", "r²SCAN single point, 9 runs (12 atoms): from 11 s (128 k-points, light settings) to 42 s (135 k-points, spin-polarised, light settings) on 4 vCPUs (AMD EPYC), summing to 3.6 min.", "r²SCAN single point, 3 runs: from 11 s (12 atoms, 320 k-points) to 24 s (24 atoms, 64 k-points, spin-polarised, light settings) on 16 vCPUs (AMD EPYC), summing to 56 s.", "r²SCAN relaxation, 2 runs (12 atoms, 4 steps): 6 s (135 k-points) and 25 s (320 k-points) on 16 vCPUs (AMD EPYC).", "r²SCAN single point with band energies (12 atoms, 160 k-points, bands at 162 k-points): 21 s on 16 vCPUs (AMD EPYC).", "Together these used 44 vCPU-minutes."]}}